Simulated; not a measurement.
{"formula": "Y2Zr4Al3C3", "space_group": "C2/c", "property": "orbital make-up of the electronic states", "method": {"name": "r²SCAN, with Löwdin's projections of the states", "program": "our DFT code", "known_error": "In our tests on 61 crystals, our DFT code and VASP agreed within 0.05 eV on a centre and 1 point on a share nine times in ten, but another choice of orbitals often changes a share by 10 to 60% of itself, and typically moves a centre by 0.1 eV, or by 0.3 for an early metal's d and 0.7 for a metal's p."}, "notes": ["Our DFT code projects the states on free atoms' orbitals, made orthogonal by Löwdin's method, and our own script averages over energy, so counts and shares are approximate.", "A shell's centre is the mean energy of the middle 80% of its filled states, over all its element's atoms, and its marks are the means around their 10% and 90% points. Its count includes its share of the bonds, so a formally empty shell has one too.", "Energies are from the Fermi level, and states are counted down to −17 eV. A shell may have gaps between its marks, so its centre is a mean and needn't be a level. Weight in a distant band can pull a mark far out, and the centre too.", "Densities of states are of both spins, and are converged to about 5%, except beside narrow peaks and in dips. Those at the Fermi level are averaged over about 0.1 eV, so beside a steep edge they take in its tail.", "The rest of the states lies in shells that aren't named, such as most elements' outer s, or in no orbital, as between the atoms. Most metals' empty p shells aren't projected on, so their neighbours' counts and shares take in part of that weight.", "The d shell of Y is wide enough to take in part of the neighbours' states, so its weight in the filled states and at the Fermi level can be too high."], "values": {"filled_shells": {"Y 4d": {"electrons_per_atom": 1.9, "centre_eV": null, "lower_mark_eV": null, "upper_mark_eV": -0.4}, "Zr 4d": {"electrons_per_atom": 2.9, "centre_eV": -2.38, "lower_mark_eV": null, "upper_mark_eV": -0.6}, "Al 3p": {"electrons_per_atom": 2.4, "centre_eV": -2.22, "lower_mark_eV": null, "upper_mark_eV": -0.6}, "C 2p": {"electrons_per_atom": 3.3, "centre_eV": -2.74, "lower_mark_eV": -3.9, "upper_mark_eV": -1.7}}, "states_at_the_fermi_level_per_eV_per_atom": 0.36, "mean_states_per_eV_per_atom_in_ranges_from_the_fermi_level": {"−1.5 to 0 eV": 0.57, "−0.3 to 0 eV": 0.3, "0 to 0.3 eV": 0.36, "0 to 1.5 eV": 0.41}, "shares_at_the_fermi_level_percent": {"Zr 4d": 51, "Y 4d": 22, "Al 3p": 15, "C 2p": 6, "the rest": 7}, "states_at_the_fermi_level_per_eV_per_atom_of_its_element": {"Y 4d": 0.46, "Zr 4d": 0.54, "Al 3p": 0.21, "C 2p": 0.086}}, "structure": {"cell": {"a": 10.126, "b": 5.856, "c": 15.142, "beta": 103.22}, "sites": [["Y", "8f", 0.0448, 0.0823, 0.8907], ["Zr", "8f", 0.1103, 0.4096, 0.0815], ["Zr", "8f", 0.226, 0.419, 0.4186], ["Al", "4e", 0, 0.428, 0.25], ["Al", "8f", 0.2432, 0.1578, 0.2505], ["C", "4c", 0.25, 0.25, 0], ["C", "8f", 0.0863, 0.2589, 0.5001]], "relaxed_in": "r²SCAN", "starting_structure": "a calculated one from the Open Quantum Materials Database"}, "ground_state": {"method": "r²SCAN", "program": "our DFT code", "energy_above_hull_meV_per_atom": 47, "magnetic_order": "none"}, "notes_on_the_results": {"notes": ["Part of Y 4d lies far down, among the s bands, which pull its lower mark down to −7.2 eV, and can pull its centre too, which comes out at −2.20 eV, so neither is given as a value.", "Part of Zr 4d lies far down, among the s bands, which pull its lower mark down to −6.8 eV, so that isn't given as a value.", "Part of Al 3p lies far down, among the s bands, which pull its lower mark down to −5.7 eV, so that isn't given as a value.", "Within 1.5 eV of the Fermi level the density of states, per eV and atom and averaged over about 0.1 eV, is highest (0.78) at −1.20 eV. It stays above half of that from −1.58 to −0.33 eV, which reaches beyond those 1.5 eV. Within 1.5 eV of the Fermi level it is lowest (0.28) at −0.15 eV."]}, "run_times": {"this_property": ["Our DFT code, r²SCAN single point with density of states (24 atoms, 7×7×7 k-mesh, 13×13×13 k-mesh for the density of states): 13 min on 16 vCPUs (AMD EPYC)."]}}